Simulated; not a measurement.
{"step": "O3* → O2* + O*", "face": "Ir(111)", "about": "Part of a network of reactions for the thermal atomic layer deposition of Ir on itself. The slab was cut from the crystal at rev-vdW-DF2's lattice (a = 3.859 Å), and is 11.1 Å thick, with its lowest 67% of atoms held. In rev-vdW-DF2's tests of this slab with Cl, CO and an adatom, a finer k-mesh than the energies' moved an energy of adsorption by up to 0.02 eV (1.0%), a wider cell (where the site was the same) by 0.05 eV (2.3%), and more held layers by 0.06 eV (2.9%), where the percentages are of those energies' mean size.", "method": "Plane-wave PAW DFT in our DFT code. rev-vdW-DF2 made the structures and vibrations, from starts that learned potentials proposed, and r²SCAN+rVV10, optB88-vdW and RPBE are single points on those structures. optB88-vdW is close kin to rev-vdW-DF2, so their agreement shows little, and RPBE has no dispersion, so it binds large fragments too weakly. A star marks what is adsorbed. Each fragment is alone in its cell on a clean face, where a film that grows is crowded and rough. Energies are electronic, with no zero-point energy unless they say so. The slab is Ir96, with its lowest 64 atoms held, in a cell of 1.03 nm² by 27.5 Å, with a dipole correction. Its k-mesh is 2×2 shifted for structures and 3×3 shifted for energies, which are extrapolated from a Gaussian smearing of 0.2 eV. Each energy had a search for lower electronic states. rev-vdW-DF2's also tested for a magnet, and the other methods have spin only where it found one. Wavenumbers are with the slab held still, so by the reduced mass the stretch of a bond to one of its atoms is too low, by up to about half where that atom is much the lighter. Reactants and products are each at their lowest found, and apart, from runs that aren't among those timed here. For a metal complex that any cycle doses, a whole silane, H2, O2, O3 and N2O, that is only among the forms in which it lands from the gas. Free molecules and solids were relaxed in rev-vdW-DF2 too, in cells and meshes of their own, and each method has one cutoff for them and the slab. Atoms count as bonded within 1.22 times the sum of their covalent radii plus 0.1 Å, and hollows of different stacking aren't told apart.", "search": "The learned potential PET-MAD began 36 scans and 80 guesses with the bonds half made, and refined the lowest. DFT tried 1 of the lowest paths, and a lower one may exist. Moves between sites and conformers are taken to be faster than the step. One calculator jumped between all these structures, which is the likely cause of any warning on its trajectory's energy.", "known_errors": ["Against 15 barriers of small molecules on Ru, Rh, Ir and NiAl, derived from measurements (three are those of functionals that match molecular beams, one of them RPBE), the mean absolute error was 0.41 eV (46% of the mean size) in rev-vdW-DF2, 0.50 (55%) in r²SCAN+rVV10, 0.35 (39%) in optB88-vdW and 0.16 (18%) in RPBE. On average rev-vdW-DF2 put the 7 from the gas 0.56 eV (77%) too low, the 5 splittings on the surface 0.29 eV (31%) too low and the 3 recombinations 0.28 eV (22%) too high. In rev-vdW-DF2, 29 differences between them of over 0.2 eV (0.87 on average) were 58% off, and 86% had the right sign. So rev-vdW-DF2 missed our pass mark (0.2 eV and 25%, with differences under 50% off and 85% right in sign). RPBE met it. Trends between faces are barely tested. No measured case had a halogen, a precursor or a large ligand, or was on Mo or a silicide.", "A random 162 steps were searched again on PET-MAD alone, about three times as hard and from another seed. In rev-vdW-DF2 its top was over 0.1 eV lower (about 14% of a typical barrier) in 24, and that much higher in 11. Only 10 of the lower ones were converged saddles that lead to the products, and those were at most 0.5 eV lower.", "As a test of the program alone, VASP made r²SCAN+rVV10 single points on the same structures for 1099 steps of smaller fragments without spin. Its barriers differed from our DFT code's by a mean 0.004 eV (0.6% of their mean size), and by at most 0.03."], "outcome": "On the lowest proposed path DFT found no saddle, and its start relaxed straight to the products. The top is no stationary point: DFT relaxed it with its reacting coordinates held where PET-MAD's path was highest, and with springs on any other bond within the adsorbate that was about to part.", "top_above_the_reactants_eV": {"rev-vdW-DF2": -0.01, "r²SCAN+rVV10": -0.04, "optB88-vdW": -0.03, "RPBE": 0.04, "range": "0.08 eV, of values near zero (0.03 eV without RPBE)"}, "top_above_the_free_molecule_eV": {"rev-vdW-DF2": -2.68, "r²SCAN+rVV10": -3.11, "optB88-vdW": -2.76, "RPBE": -1.7, "range": "1.41 eV, 55% of their mean size (0.43 eV without RPBE)", "signs": "agree"}, "reaction_energy_eV": {"rev-vdW-DF2": -2.21, "r²SCAN+rVV10": -2.34, "optB88-vdW": -2.23, "RPBE": -2.12, "range": "0.22 eV, 10% of their mean size (0.13 eV without RPBE)", "signs": "agree"}, "rates": {"about": "By transition-state theory, at kT/h over the highest in free energy of the top and the two sides, with no tunnelling, diffusion or count of equivalent paths. Where two fragments meet, a constant is per site, and is to be multiplied by both coverages. The adsorbate's atoms vibrate harmonically on a rigid slab, with imaginary modes and those under 50 cm⁻¹ raised to that, which understates the entropy of what is loosely bound.", "°C": [200, 300, 400], "forward": {"rev-vdW-DF2_zero_point_change_to_the_top_eV": -0.01, "rev-vdW-DF2_prefactor_over_the_top_at_300_°C_per_s": "2.6e+12", "log10_rate_constant_per_s": {"rev-vdW-DF2": [12.6, 12.5, 12.5], "r²SCAN+rVV10": [12.9, 12.8, 12.8], "optB88-vdW": [12.8, 12.8, 12.7], "RPBE": [12.0, 12.1, 12.1], "range": [0.9, 0.7, 0.7], "range_without_RPBE": [0.3, 0.3, 0.3]}}, "backward": {"rev-vdW-DF2_zero_point_change_to_the_top_eV": -0.04, "rev-vdW-DF2_prefactor_over_the_top_at_300_°C_per_s": "1.7e+13", "log10_rate_constant_per_s": {"rev-vdW-DF2": [-9.9, -5.8, -3.0], "r²SCAN+rVV10": [-10.9, -6.7, -3.7], "optB88-vdW": [-9.8, -5.8, -2.9], "RPBE": [-9.4, -5.4, -2.6], "range": [1.5, 1.3, 1.1], "range_without_RPBE": [1.1, 0.9, 0.8]}}, "from_the_gas": {"about": "Of an ideal gas that is trapped at every collision, and then either leaves or takes this step, on 15 sites a nm².", "collisions_per_site_and_s_at_10_Pa": [12000.0, 11000.0, 9800.0], "log10_chance_per_collision": {"rev-vdW-DF2": [0.0, 0.0, 0.0], "r²SCAN+rVV10": [0.0, 0.0, 0.0], "optB88-vdW": [0.0, 0.0, 0.0], "RPBE": [0.0, 0.0, 0.0], "range": [0.0, 0.0, 0.0], "range_without_RPBE": [0.0, 0.0, 0.0]}}}, "in_rev-vdW-DF2": {"apart": {"O3*": "O to 2 Ir; O to 1 Ir", "O*": "O to 3 Ir", "O2*": "O to 1 Ir (×2)"}, "along_the_path": {"top": {"eV_against_the_top_on_the_structures_mesh": 0.0, "parting_O1–O2_Å": 1.47, "bonded": "O to 1 Ir (×3)"}, "after": {"eV_against_the_top_on_the_structures_mesh": -1.13, "parting_O1–O2_Å": 2.84, "bonded": "O to 1 Ir (×3)"}}, "at_the_top": {"bonds_to_the_slab_Å": {"O1–Ir(s)": [1.98], "O2–Ir(s)": [2.3], "O3–Ir(s)": [1.97]}, "own_bonds_Å": {"O1–O2": 1.47, "O2–O3": 1.5}, "bader_charge_e": -0.86, "bader_charges_e": {"O1": -0.38, "O2": -0.09, "O3": -0.39}, "work_function_eV": {"clean": 5.75, "with_it": 6.01}, "d_band_centre_of_the_bonded_atoms_when_clean_eV": -2.13, "largest_move_of_a_slab_atom_Å": 0.09, "wavenumbers_cm-1": "397i 87 148 229 330 417 522 557 618", "structure_Å": "O1 0.00 0.00 1.98; O2 -0.18 -1.46 2.09; O3 1.19 -2.05 1.97; Ir(s) 0.26 0.43 0.07; Ir(s) -1.07 -1.97 0.03; Ir(s) 1.69 -2.03 0.07"}}, "notes": ["In r²SCAN+rVV10, optB88-vdW the top lies below the reactants or the products, so the barrier is only the rise to the higher of those."], "doubts": ["Some of these results are doubtful; see the notes after them."], "notes_on_the_results": {"doubts": ["On PET-MAD the molecule broke as it landed in 43 of 48 tries, so it probably also has a faster way to split than this one."]}, "run_times": ["a search for a fragment's poses with the learned potential PET-MAD (99 atoms): 410 s on 16 vCPUs (AMD EPYC).", "a search for a step's saddles with the learned potential PET-MAD (99 atoms): 1,537 s on 16 vCPUs (AMD EPYC).", "rev-vdW-DF2 search for a saddle and its ends in our DFT code, with the learned potential PET-MAD choosing the steps (99 atoms): 308 s on 16 vCPUs (AMD EPYC).", "rev-vdW-DF2 relaxation of a slab in our DFT code (96 atoms): 58 s on 16 vCPUs (AMD EPYC).", "rev-vdW-DF2 single point on a slab in our DFT code, with a search for lower electronic states, 3 runs (96 to 99 atoms): 30 to 457 s each on 16 vCPUs (AMD EPYC).", "r²SCAN+rVV10 single point on a slab in our DFT code, with a search for lower electronic states, 2 runs (96 to 99 atoms): 206 to 219 s each on 16 vCPUs (AMD EPYC).", "optB88-vdW single point on a slab in our DFT code, with a search for lower electronic states, 2 runs (96 to 99 atoms): 52 to 63 s each on 16 vCPUs (AMD EPYC).", "RPBE single point on a slab in our DFT code, with a search for lower electronic states, 2 runs (96 to 99 atoms): 39 to 50 s each on 16 vCPUs (AMD EPYC).", "rev-vdW-DF2 force constants of an adsorbate by finite differences in our DFT code (99 atoms): 369 s on 16 vCPUs (AMD EPYC)."]}